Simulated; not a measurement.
{"formula": "CsAs2Se3", "space_group": "Pnma", "property": "point defect", "of": {"defect": "Br on Se's site", "site": ["Se", "4c", 0.0945, 0.25, 0.5936]}, "method": {"name": "HSE06 supercell at one k-point, with the atoms held where r²SCAN+rVV10 left them after a search in PBEsol, and corrected for its size", "program": "VASP 6.6.1, with our DFT code for the band gap and the permittivities, and pydefect 0.10.1 for the correction"}, "notes": ["Charges from +1 to −1 were calculated, in a supercell of 96 atoms whose images lie 14.9 Å apart. There, at one mean-value k-point, away from Γ, VASP relaxed twelve defect structures with PBEsol, and then, with r²SCAN+rVV10, the best at each charge that the defect held. A relaxation stops, often at its first step in the second functional, once it is predicted to gain under 4 meV more in the first or 8 meV in the second, and that gain is counted. One that runs out of steps may have up to 50 meV left. The size correction (after Kumagai and Oba) uses a static permittivity of 10.2 to 16.5 by axis. Of three sites it is on the one that is lowest at a charge of +1, by 0.08 and 0.20 eV in PBEsol. Its other charges were started only there, and on another site its levels may differ. Of the four sites that Se has, only three were calculated.", "Only the nearest neighbours are listed, so longer bonds may be left out.", "The remaining notes are on the crystal's structure and ground state.", "The gap in r²SCAN+rVV10 is typically 20 to 30% too narrow, by our tests."], "caution": "Some of these results are doubtful; see the notes after them.", "structure": {"cell": {"a": 14.734, "b": 7.474, "c": 13.357}, "sites": [["Cs", "4c", 0.0808, 0.25, 0.0964], ["Cs", "4c", 0.4061, 0.25, 0.0886], ["As", "4c", 0.2896, 0.25, 0.434], ["As", "4c", 0.4852, 0.25, 0.7785], ["As", "8d", 0.2439, 0.5812, 0.2275], ["Se", "4c", 0.0945, 0.25, 0.5936], ["Se", "4c", 0.3918, 0.25, 0.57], ["Se", "8d", 0.1151, 0.5117, 0.3372], ["Se", "8d", 0.1396, 0.0085, 0.8545]], "relaxed_in": "r²SCAN+rVV10", "starting_structure": "a calculated one from the Materials Project"}, "values": {"host_band_gap_eV": 2.08, "stable_charges": [1, 0, -1], "transition_levels": [{"charges": "+1/0", "above_valence_band_eV": 1.29, "below_conduction_band_eV": 0.79}, {"charges": "0/-1", "above_valence_band_eV": 1.36, "below_conduction_band_eV": 0.72}]}, "ground_state": {"method": "r²SCAN+rVV10", "program": "our DFT code", "energy_above_hull_meV_per_atom": 0, "magnetic_order": "none"}, "notes_on_the_results": {"notes": ["VASP then ran HSE06 on three of the defect's structures and on the perfect cell, with the atoms held. Those are the states that were stable in r²SCAN or might become so, and the hybrid hasn't tested any other charge. The valence-band top is the perfect cell's highest level, moved by r²SCAN's step from its k-point to the true top, and the gap of 2.1 eV is HSE06's by our DFT code.", "As the Fermi level rises through the gap, the defect's charge goes from +1 to 0, then −1. (+1/0) lies 1.29 eV above the valence-band top and 0.79 eV below the conduction-band bottom. (0/−1) lies 1.36 eV above the valence-band top and 0.72 eV below the conduction-band bottom.", "Counting from the valence-band top, the study from r²SCAN+rVV10's energies, in the same gap, has (+1/0) at 1.16 eV; (0/−1) at 1.31 eV.", "At a charge of +1, it has 1 As at 2.57 Å, where Se had 1 As at 2.35 Å. At a charge of 0, with one unpaired electron and 64% of the atoms' spin on two As, it has 4 As at 3.06 to 3.36 Å and 3 Cs at 3.61 to 3.70 Å, where Se had 3 As at 2.35 to 3.23 Å and 3 Cs at 3.69 to 3.74 Å, and lies 0.3 Å off the site. At a charge of −1, it has 4 As at 3.20 to 3.27 Å, 3 Cs at 3.62 to 3.70 Å and 2 Se at 3.70 Å, where Se had 3 As at 2.35 to 3.23 Å and 3 Cs at 3.69 to 3.74 Å, and lies 0.4 Å off the site.", "The charge 0 is stable by only 0.04 eV, which is within this method's error, so it may not be stable at all."], "on_the_method": {"known_error": "Twenty donors' levels were 0.13 eV from measured ones on average, but the eight deeper than 0.1 eV were 0.3 off and the worst 1.2."}}, "run_times": {"this_property": ["Our DFT code, r²SCAN single point, 2 runs (48 atoms): 22 s (12 k-points) and 33 s (45 k-points) on 16 vCPUs (AMD EPYC).", "Our DFT code, r²SCAN single point with band energies, 3 runs (48 atoms): from 36 s (16 k-points, bands at 4 k-points) to 1.9 min (12 k-points, bands at 57 k-points) on 16 vCPUs (AMD EPYC), summing to 4.0 min.", "Our DFT code, HSE06 single point with band energies (48 atoms, 4 k-points, bands at 3 k-points): 1.9 h on 32 vCPUs (AMD EPYC).", "Our DFT code, r²SCAN DFPT Γ-point phonons, permittivity and Born charges with their ground state (48 atoms, 12 k-points, further k-points of its own for the field's response): 8.6 min on 16 vCPUs (AMD EPYC).", "pydefect, finite-size charge corrections, 13 runs: 2 to 3 s each on 4 vCPUs, summing to 30 s.", "Its runs, timed or not, include those on the perfect crystal, and the semilocal search for the defect's structures."]}}